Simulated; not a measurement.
{"formula": "Ta3GeN", "space_group": "Cmcm", "property": "surface energy and work function", "of": {"face": "(1 0 0)", "termination": "Ta3GeN, with Ta3GeN at 1.67 Å beneath it as cut"}, "method": {"name": "r²SCAN on a slab", "program": "dft", "known_error": "In our r²SCAN tests, work functions were 0.2 eV too low on average and up to 0.7 (37 faces of 16 crystals), and five elements' mean surface energies within 21% of measurement; compounds' are untested."}, "notes": ["The surface stress is rough: in our test on one face of a metal, it went from 0.8 to 1.9 N/m with the mesh and the thickness.", "The cut breaks 37.4 Ta–Ta (3.04 to 3.33 Å), 14.0 Ta–Ge (2.63 to 2.65 Å) and 9.4 Ta–N (2.22 Å) bonds per nm², for the two new faces together.", "The slab is bare and stoichiometric. A learned potential (PET-OMat) chose its cut and starting positions, from which r²SCAN relaxed it. A reconstruction may have been missed, and no other thickness was tried.", "The values leave out spin–orbit coupling."], "structure": {"cell": {"a": 3.335, "b": 10.464, "c": 8.175}, "sites": [["Ta", "4c", 0, 0.051, 0.25], ["Ta", "8f", 0, 0.365, 0.0499], ["Ge", "4c", 0, 0.7454, 0.25], ["N", "4a", 0, 0, 0]], "relaxed_in": "r²SCAN", "starting_structure": "a calculated one from the Alexandria database", "slab": {"atoms": 70, "thickness_A": 11.7, "surface_cell": {"a": 8.18, "b": 10.46, "gamma": 90.0}}}, "values": {"surface_energy_J_per_m2": 2.42, "work_function_eV": 3.95, "tensile_surface_stress_averaged_over_directions_N_per_m": 1.4, "outer_atoms_move_out_from_slab_middle_A": {"N": -0.18, "Ta": {"least": -0.26, "greatest": -0.15}, "Ge": 0.32}}, "ground_state": {"method": "r²SCAN", "program": "dft", "energy_above_hull_meV_per_atom": 90, "magnetic_order": "none"}, "run_times": {"this_property": ["The learned potential PET-OMat, first guess at the structure, which DFT may not use (10 atoms): 12 s on 4 vCPUs (AMD EPYC).", "The learned potential PET-OMat, screening and relaxations of candidate slabs, 3 runs (at most 112 atoms): from 28 s (1 face) to 4.4 min (14 faces) on 16 vCPUs (AMD EPYC), summing to 5.5 min.", "r²SCAN relaxation in a fixed cell, 2 runs (cell with vacuum, 7 steps): 1.7 min (70 atoms, 20 k-points) and 1.7 min (50 atoms, 25 k-points) on 16 vCPUs (Intel Xeon).", "r²SCAN relaxation in a fixed cell (20 atoms, 121 k-points, cell with vacuum, 7 steps): 2.9 min on 4 vCPUs (Intel Xeon 6975P-C).", "r²SCAN single point, 4 runs: from 64 s (10 atoms, 1,512 k-points) to 4.1 min (50 atoms, 56 k-points, cell with vacuum) on 4 vCPUs, summing to 8.6 min.", "r²SCAN single point, 2 runs: 64 s (10 atoms, 1,638 k-points) and 65 s (70 atoms, 42 k-points, cell with vacuum) on 16 vCPUs (Intel Xeon).", "Together these used 3.7 vCPU-hours.", "These runs were for 3 cuts of its faces together."]}}